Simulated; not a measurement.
{"formula": "C14H10ClP", "space_group": "P2_1", "property": "orbital make-up of the electronic states", "method": {"name": "r²SCAN+rVV10, with Löwdin's projections of the states", "program": "our DFT code", "known_error": "In our tests on 61 crystals, our DFT code and VASP agreed within 0.05 eV on a centre and 1 point on a share nine times in ten, but another choice of orbitals often changes a share by 10 to 60% of itself, and typically moves a centre by 0.1 eV, or by 0.3 for an early metal's d and 0.7 for a metal's p."}, "notes": ["Our DFT code projects the states on free atoms' orbitals, made orthogonal by Löwdin's method, and our own script averages over energy, so counts and shares are approximate.", "A shell's centre is the mean energy of the middle 80% of its filled states, over all its element's atoms, and its marks are the means around their 10% and 90% points. Its count includes its share of the bonds, so a formally empty shell has one too.", "Energies are from the valence-band top, and states are counted down to −12 eV, or −17 for C 2p, P 3p and Cl 3p. A shell may have gaps between its marks, so its centre is a mean and needn't be a level. Weight in a distant band can pull a mark far out, and the centre too.", "The shares of the highest filled and the lowest empty state are means over any states that are degenerate with them. Those within 0.3 eV can differ, since a flatter band nearby can outweigh that state.", "The rest of the states lies in shells that aren't named, such as most elements' outer s, or in no orbital, as between the atoms.", "The remaining notes are on the crystal's structure and ground state.", "In a crystal of molecules, the gap in r²SCAN+rVV10 was typically 35 to 45% narrower than by G₀W₀ in our tests."], "values": {"filled_shells": {"C 2p": {"electrons_per_atom": 3.1, "centre_eV": null, "lower_mark_eV": null, "upper_mark_eV": -0.8}, "H 1s": {"electrons_per_atom": 0.7, "centre_eV": -5.5, "lower_mark_eV": -9.4, "upper_mark_eV": -2.7}, "P 3p": {"electrons_per_atom": 2.7, "centre_eV": null, "lower_mark_eV": null, "upper_mark_eV": -0.1}, "Cl 3p": {"electrons_per_atom": 5.3, "centre_eV": -3.05, "lower_mark_eV": -6.1, "upper_mark_eV": -1.4}}, "shares_within_0.3_eV_of_the_valence_band_top_percent": {"C 2p": 71, "P 3p": 21, "Cl 3p": 2, "the rest": 5}, "shares_within_0.3_eV_of_the_conduction_band_bottom_percent": {"C 2p": 60, "P 3p": 25, "Cl 3p": 4, "H 1s": 1, "the rest": 10}, "shares_of_the_highest_filled_state_percent": {"C 2p": 66, "P 3p": 25, "Cl 3p": 4, "the rest": 5}, "shares_of_the_lowest_empty_state_percent": {"C 2p": 53, "P 3p": 24, "Cl 3p": 10, "H 1s": 1, "the rest": 12}}, "structure": {"cell": {"a": 8.275, "b": 5.994, "c": 11.56, "beta": 109.14}, "sites": [["C", "2a", 0.045, 0, 0.2788], ["C", "2a", 0.0703, 0.8402, 0.6052], ["C", "2a", 0.0957, 0.3504, 0.3903], ["C", "2a", 0.1193, 0.4885, 0.7149], ["C", "2a", 0.1424, 0.8296, 0.2306], ["C", "2a", 0.1516, 0.1824, 0.33], ["C", "2a", 0.1703, 0.8744, 0.014], ["C", "2a", 0.1768, 0.6617, 0.6581], ["C", "2a", 0.2033, 0.9369, 0.1346], ["C", "2a", 0.2462, 0.9971, 0.9424], ["C", "2a", 0.3084, 0.1203, 0.1841], ["C", "2a", 0.3265, 0.1487, 0.3176], ["C", "2a", 0.351, 0.1783, 0.9914], ["C", "2a", 0.3821, 0.2427, 0.1131], ["H", "2a", 0.0823, 0.6668, 0.2088], ["H", "2a", 0.0896, 0.7316, 0.9761], ["H", "2a", 0.116, 0.9711, 0.5589], ["H", "2a", 0.1799, 0.486, 0.4347], ["H", "2a", 0.2008, 0.3471, 0.7526], ["H", "2a", 0.2245, 0.9468, 0.8484], ["H", "2a", 0.3054, 0.6553, 0.6533], ["H", "2a", 0.4123, 0.27, 0.9363], ["H", "2a", 0.4256, 0.2615, 0.3713], ["H", "2a", 0.4637, 0.3843, 0.1506], ["P", "2a", 0.3341, 0.8525, 0.3759], ["Cl", "2a", 0.4628, 0.2047, 0.6682]], "relaxed_in": "r²SCAN+rVV10", "starting_structure": "a measured one from the Crystallography Open Database"}, "ground_state": {"method": "r²SCAN+rVV10", "program": "our DFT code", "energy_above_hull_meV_per_atom": 185, "magnetic_order": "none"}, "notes_on_the_results": {"notes": ["Part of C 2p lies far down, among the s bands, which pull its lower mark down to −11.4 eV, and can pull its centre too, which comes out at −5.00 eV, so neither is given as a value.", "Part of P 3p lies far down, among the s bands, which pull its lower mark down to −11.4 eV, and can pull its centre too, which comes out at −3.39 eV, so neither is given as a value."]}, "run_times": {"this_property": ["Our DFT code, r²SCAN+rVV10 single point with density of states (52 atoms, 60 k-points, 350-point k-mesh for the density of states): 2.8 min on 16 vCPUs (Intel Xeon)."]}}